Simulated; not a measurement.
{"formula": "Au7ZnIn2Sb2", "space_group": "I4/mmm", "property": "optical response and colour of a metal", "method": {"name": "r²SCAN", "program": "dft", "known_error": "In our tests on 21 metals, its reflectance near 633 nm missed the measured one by 4 percentage points in the median, but by 19 to 28 in copper, TiN and AuAl₂, and in an earlier test by 38 in VN."}, "notes": ["The spectrum is that of independent particles, without local fields or spin–orbit coupling. The free electrons' damping isn't calculated, but taken as 0.1 eV. The transitions between bands are smeared by 0.1 eV, and their lifetimes, which would smooth peaks and dips, are left out.", "A reflectance is a flat surface's at normal incidence, and the colour is that of its mirror reflection in daylight. They and ε are means over polarisations. The film is free-standing and has that mean ε, and the sunlight is AM1.5G. The sphere is far smaller than the wavelength, and a value for a range is a mean over photon energy.", "r²SCAN puts the filled d bands of Au too high, so any transitions from them begin too low, in a true metal by some tenths of an eV.", "The lowest plasmon is taken as the first energy at which ε₁ rises through zero with an ε₂ under 2, or under 5 if that zero is sharp. The strongest peak of energy loss can lie far higher. Over 8 eV ε₁ often grazes zero, so the plasmon can be many eV wide, and another zero could have counted. Its energy hasn't been tested against measurement."], "structure": {"cell": {"a": 3.995, "c": 33.272}, "sites": [["Au", "2a", 0, 0, 0], ["Au", "4e", 0, 0, 0.2035], ["Au", "8g", 0, 0.5, 0.0635], ["Zn", "2b", 0, 0, 0.5], ["In", "4e", 0, 0, 0.1234], ["Sb", "4e", 0, 0, 0.2862]], "relaxed_in": "r²SCAN", "starting_structure": "a calculated one from the Alexandria database"}, "values": {"unscreened_plasma_energy_of_free_electrons_eV": 5.95, "least_unscreened_plasma_energy_over_polarisations_eV": 3.19, "polarisation_of_plasmon_and_onset": "across c", "lowest_plasmon_eV": 9.64, "interband_onset_eV": null, "reflectance_percent": {"450 nm": 69, "550 nm": 80, "633 nm": 81, "650 nm": 81}, "permittivity_at_633_nm": {"ε1": -22, "ε2": 18}, "interband_ε2": {"0.5 eV": 98, "0.75 eV": 66, "1 eV": 57, "1.25 eV": 42, "1.5 eV": 27, "2 eV": 17, "3 eV": 7.2, "5 eV": 4.0}, "plasmonic_quality_−ε1/ε2_at_633_nm": 1.2, "colour_CIELAB": {"L*": 92, "a*": -2, "b*": 8, "C*": 8}, "sunlight_absorbed_by_an_opaque_piece_percent": 21, "daylight_through_a_10_nm_film_percent": 26, "width_of_hyperbolic_range_eV": 0.0, "absorption_of_a_small_sphere_in_water_um2_per_um3": {"400 to 700 nm": 16, "700 to 1350 nm": 2.0}, "mean_interband_ε2_from_800_to_2500_nm": 55}, "ground_state": {"method": "r²SCAN", "program": "dft", "energy_above_hull_meV_per_atom": 76, "magnetic_order": "none"}, "notes_on_the_results": {"notes": ["The free electrons' plasma energy is 5.95 eV (6.9 across c and 3.2 along c). The plasmon is given for light polarised across c, where the crystal conducts best. With the transitions between bands, the lowest plasmon lies at 9.64 eV, where that polarisation's ε₁ rises through zero and ε₂, with the free electrons' part, is 1.9.", "For light polarised across c, the ε₂ of the transitions between bands is already over 1 at 0.3 eV, the lowest energy that is looked at, so no onset is given. A clear window, in which it stays under 1 just above the plasmon, is looked for only where the plasmon lies under 5 eV.", "At 633 nm, by axis, ε is −23 + 11i across c and −20 + 33i along c. Depending on the polarisation, it reflects 85% across c and 73% along c, a contrast of 11 points by the unrounded values.", "The absorption of a small sphere of it in water has no strong, clear peak between 0.5 and 5 eV, but rises to 124 μm² per μm³ by 5 eV. The sphere's plasmon needs ε₁ near −3.5 and a small ε₂.", "From 0.52 eV to 1.11 eV, ε₁ is negative for one polarisation and positive for another. But to count as hyperbolic it has to be larger in size than ε₂ in both, and no such range is 0.05 eV wide. Within that stretch it comes nearest at 0.84 eV, where ε is −86 + 67i across c and 17 + 65i along c."]}, "run_times": {"this_property": ["r²SCAN single point with independent-particle optics (12 atoms, 256 k-points, 128-point k-mesh for the optics, 183 bands, k·p interpolation between the k-points): 3.0 min on 4 vCPUs (Intel Xeon)."]}}